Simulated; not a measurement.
{"property": "capture of carriers at a defect's level", "host": "monoclinic HfO₂", "formula": "HfO2", "space_group": "P2_1/c", "defect": "Ba on a site of Hf next to Lu on a site of Hf", "symbol": "Ba_Hf–Lu_Hf", "level": "(0/-1)", "series": ["Capture at the levels of Ba_Hf–Lu_Hf in monoclinic HfO₂", "Capture at the (0/-1) level of Ba_Hf in monoclinic HfO₂, alone and with a neighbouring defect", "Capture at the (0/-1) level of Lu_Hf in monoclinic HfO₂, alone and with a neighbouring defect"], "method": "Every value is calculated by DFT, and not measured, in our plane-wave PAW DFT code. Each is under its method's name: the screened hybrid HSE06; DD-r²SCAN, which is r²SCAN with a share of 1/ε∞ = 0.22 of unscreened exact exchange; the middle-range hybrid HISS; or plain r²SCAN, whose gap is too narrow. The cell has 144 sites, on r²SCAN's lattice, with one mean-value k-point and smooth cutoffs centred on 510 eV (HSE06 and HISS) and 540 eV (DD-r²SCAN and r²SCAN). Each charge's start came from a search of many sites, shapes and spins in r²SCAN and HSE06, on an earlier build. HSE06 relaxed those starts. To find two states that a downhill path joins, one charge's structure is then given the other charge and relaxed. Each method relaxed both states at those spins, and followed each along the line through the minima, with closed shells kept unpolarised. Lower electronic states were searched for at both minima's structures, and not at the other points. The points take a looser SCF tolerance than the default, which moved a test's energy by under 0.2 meV. Where the carrier leaves its orbital on the defect, the difference of the two curves is extended as a straight line. Levels have Kumagai and Oba's correction (Phys. Rev. B 89, 195205), and count from that method's own band edges. The ions beyond the cell are added, as a second vibration that a point charge displaces, to the relaxation energies, Huang–Rhys factors, light, barriers and cross-sections. Cross-sections follow Alkauskas, Yan and Van de Walle (Phys. Rev. B 90, 075202), on each method's anharmonic curves. All take HSE06's electron–phonon coupling with the bands within 26 meV of the edge, uncorrected for the cell's charge, and a point charge's Sommerfeld factor at HSE06's harmonic mean mass. That analysis is by our own code. There is no spin–orbit coupling, dispersion term, vibrational entropy or narrowing of the gap by vibrations.", "lab_check": {"result": "This kind missed most of the marks that were set before it was compared with measurements. Only its levels passed. The figures are HSE06's, mostly for Si, Ge and GaN, and no gate oxide or silicon nitride was checked.", "levels": "Passed in HSE06 and DD-r²SCAN, and missed in the other two. 55 of 57 were found, and missed by 0.13 eV on average (10% of the gap), and by up to 0.67. DD-r²SCAN's missed by 0.13, HISS's by 0.18 and r²SCAN's by 0.28. Differences within a host missed by 0.14 eV, which is 90% of their mean size, though those over 0.2 eV had the right sign in 93% of pairs. The only three in oxides (Ga₂O₃ and ZnO) were all about 0.4 eV too shallow (34 to 71% of their depth). HSE06's gaps of GaN and AlN are 8% too narrow, and the other hybrids' 5 to 16% too wide. Oxides' gaps may be further off.", "relaxation_energies": "Missed. 20 were too large by 0.17 eV on average (53% of the measured mean), as an offset and not a factor, and the other hybrids' were larger still. In GaN about 0.07 eV of that comes from how the measured ones are defined. Changes within a host were good to 28%, and those over 0.1 eV had the right sign in 96% of pairs. Ten phonon energies were 37% too low, largely as they leave out the ions beyond the cell.", "light": "Missed. All 16 energies were too low, by 0.45 eV on average (17%; DD-r²SCAN's missed by 12% and HISS's by 11%) and by up to 1.3 in ZnO, though changes over 0.2 eV within a host all had the right sign. Ten widths in GaN were within 11% on average, but their order was unreliable.", "cross_sections": "Missed badly. 30 of 44 got a value. The 16 that release under three times their relaxation energy were off by a median factor of 10, and by up to 10⁵. The other 14 were off by a median factor of about 6,000, and by up to 10¹⁰ or more, nearly all too low, as were all 7 at attractive centres.", "barriers": "Missed. The cross-sections' own had a value for only 11, which missed by 0.02 eV on average, or as much as their size. Of the 16 classical barriers on the curves, 8 were under 0.1 eV, and the rest were 0.12 to 2.3 eV. So a high barrier or a small cross-section here doesn't show that the real capture is slow."}, "known_error": "A random sample, of 69 levels of 25 defects, was repeated in HSE06 in a cell about twice as large, at one k-point. In gaps over 2 eV the levels moved by 0.3% of the gap on average, the relaxation energies by 1.5% of their mean and the barriers by 5% of theirs. In narrower gaps those were 1.3%, 7% and 27%, the last mostly in a few cases. Cross-sections typically moved under twofold, but at worst by over 10⁵ (in Ge). By the later, fuller set of those repeats, about one in nine distances between the minima, and one in seven Huang–Rhys factors, moved by 10% or more. Searching 26 crossings in all coordinates changed their barriers by about 20% of their mean, and lowered 5 by over 0.1 eV. In a small cell, VASP's HSE06 repeated 172 sums of the two relaxation energies to 0.3% of their mean in the wider gaps, and to 0.5% in the narrower. In one more it ended in another electronic state, and was 55% higher. A barrier that rests on an extended curve is rough. Searching 61 defects again, with three times the random moves, found a lower state at 7 of their 183 stable charges (4%).", "definitions": "Q is the mass-weighted distance along the straight line from the higher charge's minimum (x = 0) to the lower's (x = 1). A charge's relaxation energy is its energy at the other's structure above its own minimum. Its phonon energy is from the cell's curvature along Q about that minimum, and its Huang–Rhys factor counts the phonons in its relaxation. A barrier on the curves is the least classical energy at which the two states meet, with the carrier at its band's edge. Tunnelling or a crossing off the line can make a real activation energy far lower, and a repulsive centre's field adds to it. Marcus's is (released − λ)²/4λ, for the mean relaxation energy λ, where the two are within twofold. A capture is inverted if it releases more than the final charge's relaxation energy. Light's energies are vertical ones, between the level and that band's edge. They're given where they lie in the gap and both charges keep the carrier on the defect, and don't show that it glows. A width is at half height, for a Gaussian. It takes one vibration along the line for all those in the cell, and so is narrower than they would give wherever soft and stiff ones both take part. A cross-section is for direct capture by many phonons alone, into one final structure, and is the coefficient over √(3kT/m), with the density-of-states mass. It leaves out capture through excited or hydrogen-like states, other vibrations, Auger capture and light, so a real one can be far larger. The carrier is taken to be in its band, though many oxides trap holes by themselves. A host's atom between the sites, with an empty site beside it, has sometimes just swung aside by about 1 Å, with its bonds whole. A small v is a vacancy.", "notes_with_values_in_HSE06_unless_they_name_another_method": ["In this host HSE06 traps a hole with no defect, about 0.11 eV from its band's edge. So a defect binds one only by as much as its level is deeper than that.", "Some of these results are doubtful; see the notes after them."], "band_gap_eV": {"HSE06": 5.72, "DD-r²SCAN": 6.58, "HISS": 6.58, "r²SCAN": 4.59}, "level_above_valence_band_eV": {"HSE06": 0.86, "DD-r²SCAN": 1.33, "HISS": 1.34, "r²SCAN": 0.27}, "distance_between_the_minima_u½Å": {"HSE06": 3.03, "DD-r²SCAN": 3.01, "HISS": 3.02, "r²SCAN": 2.73}, "longest_move_of_an_atom_Å": {"HSE06": 0.3, "DD-r²SCAN": 0.29, "HISS": 0.29, "r²SCAN": 0.25}, "part_of_each_relaxation_energy_from_ions_beyond_the_cell_eV": 0.28, "states": [{"charge": 0, "net_spin_μB": 1, "structure_in_HSE06": "One O lies between the sites, with 1 O at 1.45 Å, 2 Hf at 2.09 to 2.74 Å, 1 Lu at 2.14 Å and 1 Ba at 2.66 Å. One Ba lies 0.56 Å from a 7-fold site of Hf, with 9 O at 2.38 to 3.36 Å. One Lu lies 0.41 Å from a 7-fold site of Hf, with 7 O at 2.08 to 2.76 Å. A 3-fold site of O is empty, 1.15 Å from the O, 1.56 Å from the Ba and 2.40 Å from the Lu.", "relaxation_is_a_rough_one_from_an_extended_curve_in": "HSE06, DD-r²SCAN and r²SCAN", "relaxation_energy_eV": {"HSE06": 1.05, "DD-r²SCAN": 1.22, "HISS": 1.31, "r²SCAN": 0.69}, "phonon_energy_meV": {"HSE06": 29, "DD-r²SCAN": 30, "HISS": 32, "r²SCAN": 23}, "Huang_Rhys_factor": {"HSE06": 30.0, "DD-r²SCAN": 34.0, "HISS": 36.0, "r²SCAN": 21.0}}, {"charge": -1, "net_spin_μB": 0, "structure_in_HSE06": "One O lies between the sites, with 1 O at 1.45 Å, 2 Hf at 2.09 to 2.72 Å, 1 Lu at 2.14 Å and 1 Ba at 2.66 Å. One Ba lies 0.60 Å from a 7-fold site of Hf, with 9 O at 2.35 to 3.29 Å. One Lu lies 0.42 Å from a 7-fold site of Hf, with 7 O at 2.08 to 2.78 Å.", "relaxation_energy_eV": {"HSE06": 1.43, "DD-r²SCAN": 1.44, "HISS": 1.48, "r²SCAN": 1.13}, "phonon_energy_meV": {"HSE06": 32, "DD-r²SCAN": 33, "HISS": 34, "r²SCAN": 31}, "Huang_Rhys_factor": {"HSE06": 39.0, "DD-r²SCAN": 38.0, "HISS": 39.0, "r²SCAN": 31.0}}], "electron_capture": {"reaction": "Ba_Hf–Lu_Hf(0) + e⁻ → Ba_Hf–Lu_Hf(-1)", "centre": "neutral", "energy_released_eV": {"HSE06": 4.86, "DD-r²SCAN": 5.25, "HISS": 5.23, "r²SCAN": 4.32}, "Marcus's_barrier_eV": {"HSE06": "over 2.5", "DD-r²SCAN": "over 2.5", "HISS": "over 2.5", "r²SCAN": "over 2.5"}, "emitted_light_eV": {"HSE06": 3.43, "DD-r²SCAN": 3.82, "HISS": 3.75, "r²SCAN": 3.19}, "its_width_at_0_K_eV": {"HSE06": 0.6, "DD-r²SCAN": 0.59, "HISS": 0.59, "r²SCAN": 0.57}, "absorbed_light_that_frees_the_carrier_eV": {"HISS": 6.55}, "doubts_on_the_cross_section": "In HSE06 the capture releases over three times its relaxation energy, where one vibration gives far too little, and other routes usually take over.", "direct_multiphonon_cross_section_at_300_K_cm²": {"HSE06": "under 1e-24", "DD-r²SCAN": "under 1e-24", "HISS": "under 1e-24", "r²SCAN": "under 1e-24"}, "in_HSE06": {"coupling_eV_per_u½Å": 0.0063, "coupling_taken_at": "Ba_Hf–Lu_Hf(0)", "Sommerfeld_factor_at_300_K": 1.0}}, "hole_capture": {"reaction": "Ba_Hf–Lu_Hf(-1) + h⁺ → Ba_Hf–Lu_Hf(0)", "centre": "attractive", "energy_released_eV": {"HSE06": 0.86, "DD-r²SCAN": 1.33, "HISS": 1.34, "r²SCAN": 0.27}, "barrier_rests_on_an_extended_curve_in": "HSE06, DD-r²SCAN and r²SCAN", "barrier_on_the_curves_eV": {"HSE06": 0.01, "DD-r²SCAN": 0.0, "HISS": 0.0, "r²SCAN": 0.07}, "Marcus's_barrier_eV": {"HSE06": 0.03, "DD-r²SCAN": 0.0, "HISS": 0.0, "r²SCAN": 0.11}, "absorbed_light_that_frees_the_carrier_eV": {"HSE06": 2.29, "DD-r²SCAN": 2.76, "HISS": 2.82, "r²SCAN": 1.4}, "doubts_on_the_cross_section": "A value over 1.4e-14 cm² passes what s-wave scattering allows at 300 K, so it only shows that the capture is very fast.", "direct_multiphonon_cross_section_at_300_K_cm²": {"HSE06": 9.1e-13, "DD-r²SCAN": 1.2e-12, "HISS": 1.3e-12, "r²SCAN": 9.6e-14}, "its_range_among_the_hybrids_in_decades": 0.2, "in_HSE06": {"coupling_eV_per_u½Å": 0.049, "coupling_taken_at": "Ba_Hf–Lu_Hf(0)", "Sommerfeld_factor_at_300_K": 15.0, "coefficient_at_300_K_cm³_per_s": 6e-06, "cross_section_cm²": {"150 K": 2e-12, "450 K": 5.6e-13}, "its_activation_energy_near_300_K_eV": -0.03}}, "agreement_between_methods": {"the_level_lies": {"in the gap's lower half": "HSE06, DD-r²SCAN, HISS and r²SCAN"}, "the_lower_barrier_on_the_curves_is": {"the hole's": "HSE06, DD-r²SCAN, HISS and r²SCAN"}, "the_electron's_capture_is": {"inverted": "HSE06, DD-r²SCAN, HISS and r²SCAN"}, "the_hole's_capture_is": {"not inverted": "HSE06 and r²SCAN", "inverted": "DD-r²SCAN and HISS"}, "range_of_λ_among_the_hybrids_as_percent_of_its_mean": 12}, "atoms_in_HSE06": {"orbital_that_takes_the_carrier": "By Löwdin's projections at x = 0.5 and one k-point, which can make like atoms differ, it has 55% on O9 (mostly p) and 16% on O15 (mostly p), and 6% on the half of the atoms that is furthest from the defect.", "bonds_and_near_distances_that_change_most_Å_from_0_to_-1": ["O9–O15 2.31 → 2.65", "Hf2–O9 2.259 → 2.050", "Hf3–O9 2.077 → 1.946", "O13–Ba1 3.417 → 3.535", "Hf3–O16 2.162 → 2.265", "Hf3–O17 2.098 → 2.176", "O12–Ba1 2.640 → 2.718"], "columns": "atom | place at x = 0, in Å from the defect's middle | move to x = 1, in Å | moments at x = 0 and 1, in μB | Bader charges likewise", "nearest_atoms": ["O1 | 0.82 0.13 0.63 | 0.04 -0.02 0.02 | 0.00 0.00 | -0.76 -0.77", "Ba1 | -1.52 1.10 -0.18 | 0.01 -0.07 0.03 | 0.05 0.00 | 1.60 1.58", "Lu1 | 0.95 -1.54 -0.70 | 0.01 0.00 -0.01 | 0.00 0.00 | 2.21 2.20", "O2 | 2.11 -0.01 1.28 | 0.04 0.00 0.01 | 0.00 0.00 | -0.76 -0.75", "O3 | -1.03 -2.18 -0.70 | 0.00 0.01 0.00 | 0.00 0.00 | -1.39 -1.39", "Hf1 | 0.47 1.05 2.47 | 0.01 0.02 -0.01 | 0.00 0.00 | 2.71 2.71", "O4 | 2.15 -2.90 -1.74 | 0.00 -0.01 0.00 | 0.00 0.00 | -1.41 -1.41", "O5 | 0.02 -0.42 -2.31 | 0.01 0.00 -0.01 | 0.00 0.00 | -1.39 -1.39", "O8 | -2.83 -0.26 -1.63 | -0.01 -0.01 -0.01 | 0.01 0.00 | -1.38 -1.38", "O9 | -0.89 3.39 -0.53 | 0.10 -0.19 -0.21 | 0.65 0.00 | -0.93 -1.34", "O10 | -1.18 2.01 2.17 | 0.00 0.01 0.02 | 0.00 0.00 | -1.33 -1.34", "O11 | -3.15 -0.31 1.20 | -0.04 -0.02 0.02 | 0.01 0.00 | -1.39 -1.39", "O12 | -3.10 2.50 -1.77 | -0.04 -0.02 0.01 | 0.00 0.00 | -1.39 -1.39", "O13 | -0.39 2.06 -3.26 | 0.03 -0.01 -0.08 | 0.01 0.00 | -1.37 -1.37", "Hf2 | -1.55 3.63 -2.67 | 0.04 -0.05 0.05 | 0.00 0.00 | 2.76 2.76", "Hf3 | 1.08 4.05 -0.44 | -0.14 -0.01 -0.03 | 0.00 0.00 | 2.74 2.73", "O14 | -5.08 -0.49 -2.34 | -0.01 0.00 0.00 | 0.00 0.00 | -1.35 -1.35", "O15 | -0.25 5.48 0.21 | 0.05 0.11 0.03 | 0.21 0.00 | -1.24 -1.36", "O16 | 2.08 5.07 1.17 | 0.00 0.00 0.02 | 0.00 0.00 | -1.41 -1.41", "O17 | 2.57 5.13 -1.44 | -0.02 -0.01 0.00 | 0.00 0.00 | -1.40 -1.41"]}, "curves_in_HSE06": {"columns": "x | Q in u½Å | the cell's energy in eV above its own minimum, of Ba_Hf–Lu_Hf(0) | of Ba_Hf–Lu_Hf(-1). Brackets mark a point that the curve leaves out, as one charge's electrons are changing their state there or before it, and a dash one that wasn't obtained.", "points": ["-1.59 | -4.82 | 2.610 | (7.553)", "-1.18 | -3.58 | 1.408 | 5.438", "-0.78 | -2.38 | 0.608 | 3.647", "-0.40 | -1.20 | 0.151 | 2.228", "0.00 | 0.00 | 0.000 | 1.142", "0.25 | 0.76 | 0.057 | 0.641", "0.75 | 2.27 | 0.449 | 0.071", "1.00 | 3.03 | (0.662) | 0.000", "1.35 | 4.09 | (0.857) | 0.138", "1.73 | 5.25 | – | 0.596", "2.13 | 6.45 | – | 1.395", "2.55 | 7.72 | – | 2.594"]}, "host_crystal": {"primitive_cell_Å": ["5.1136 0.0000 -0.0068", "0.0000 5.1816 0.0000", "-0.8647 0.0000 5.2237"], "supercell_matrix": [[-1, 2, -1], [1, 2, 1], [2, -1, -1]], "nearest_image_Å": 12.4, "means_over_directions_in_r²SCAN": {"optical_permittivity": 4.55, "static_permittivity": 17.6, "mean_longitudinal_optical_phonon_meV": 83}, "masses_of_one_band_and_valley_in_HSE06": {"electron": {"density_of_states": 1.6, "harmonic_mean": 1.3}, "hole": {"density_of_states": 3.1, "harmonic_mean": 2.7}}}, "notes_on_the_results": {"notes_with_values_in_HSE06_unless_they_name_another_method": ["The search for starts, in HSE06 or r²SCAN, met a state well under its own lowest Ba_Hf–Lu_Hf(0), at this charge or another, in which the host had rearranged further or another defect had formed. That state wasn't taken as a start."]}, "run_times": ["HSE06 relaxation and search for lower electronic states in our DFT code, 3 runs (144 atoms): 32 to 46 s each on one H100.", "HSE06 in our DFT code: both charges' relaxations, the points of both curves, and the searches for lower electronic states (144 atoms): 227 s on one H100.", "HSE06 relaxation of the perfect supercell, and band edges in the primitive cell, in our DFT code (144 atoms): 19 s on one H200.", "HSE06 electron–phonon couplings with the band edges in our DFT code (144 atoms): 171 s on one H100.", "DD-r²SCAN in our DFT code: both charges' relaxations, the points of both curves, and the searches for lower electronic states (144 atoms): 292 s on one H100.", "DD-r²SCAN relaxation of the perfect supercell, and band edges in the primitive cell, in our DFT code (144 atoms): 17 s on one H200.", "HISS in our DFT code: both charges' relaxations, the points of both curves, and the searches for lower electronic states (144 atoms): 299 s on one H100.", "HISS relaxation of the perfect supercell, and band edges in the primitive cell, in our DFT code (144 atoms): 49 s on one H200.", "r²SCAN in our DFT code: both charges' relaxations, the points of both curves, and the searches for lower electronic states (144 atoms): 1,768 s on 32 vCPUs (AMD EPYC 9755).", "r²SCAN relaxation of the perfect supercell, and band edges in the primitive cell, in our DFT code (144 atoms): 20 s on 32 vCPUs (AMD EPYC)."]}